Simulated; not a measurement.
{"formula": "Ca3Zn2Ga4", "space_group": "C2/m", "property": "plasma frequency and Fermi velocity", "method": {"name": "r²SCAN", "program": "The DFT code and BoltzTraP2 26.3.1", "known_error": "In our tests on 28 metals, its plasma frequencies missed the measured ones by 13% in the median and were mostly too high, most of all in the magnets Fe and FeSn, at 1.7 and 2.6 times the measured."}, "notes": ["BoltzTraP2 interpolated the bands from 845 irreducible k-points. The sums over the Fermi surface are at 300 K, without spin–orbit coupling. The plasma frequency is Drude's, unscreened. All electrons are taken to have one mean free path λ, which isn't calculated. Correlations that make electrons heavier are left out."], "structure": {"cell": {"a": 10.771, "b": 4.392, "c": 8.56, "beta": 107.46}, "sites": [["Ca", "2a", 0, 0, 0], ["Ca", "4i", 0.3562, 0, 0.3188], ["Zn", "4i", 0.3481, 0, 0.6826], ["Ga", "4i", 0.0844, 0, 0.4132], ["Ga", "4i", 0.2728, 0, 0.9358]], "relaxed_in": "r²SCAN", "starting_structure": "a calculated one from the Alexandria database"}, "values": {"plasma_frequency_eV": 3.95, "rms_fermi_velocity_1e5_m_per_s": 6.33, "resistivity_times_mean_free_path_1e-16_ohm_m2": 21.1, "lowest_plasma_frequency_eV": 3.49, "highest_plasma_frequency_eV": 4.28, "resistivity_times_mean_free_path_along_best_axis_1e-16_ohm_m2": 17.8, "resistivity_times_mean_free_path_along_worst_axis_1e-16_ohm_m2": 27.9}, "ground_state": {"method": "r²SCAN", "program": "dft", "energy_above_hull_meV_per_atom": 17, "magnetic_order": "none"}, "notes_on_the_results": {"notes": ["The plasma frequency is 4.28 eV along b, 4.02 at 3° from a and 3.49 at 3° from the normal to the ab plane, with a root mean square of 3.95. On their own k-mesh, these sums have 0.32 states per eV and atom at the Fermi level.", "The resistivity times λ is 17.8 × 10⁻¹⁶ Ω m² along b, 19.8 at 3° from the normal to the bc plane and 27.9 at 3° from c, with a harmonic mean of 21.1."]}, "run_times": {"this_property": ["r²SCAN single point with band energies, 5 runs (9 atoms, 240 k-points): from 9 s (bands at 128 k-points) to 20 s (bands at 845 k-points) on 16 vCPUs (AMD EPYC), summing to 86 s.", "BoltzTraP2, band interpolation and Boltzmann transport, 3 runs (9 atoms, 5 bands): from 5 s (128 irreducible k-points) to 9 s (845 irreducible k-points) on 4 vCPUs (AMD EPYC), summing to 20 s.", "Together these used 24 vCPU-minutes."]}}